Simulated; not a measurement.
{"formula": "PrGa3(BO3)4", "space_group": "R32", "property": "relaxed structure and formation energy", "method": {"name": "r²SCAN", "program": "our DFT code", "known_error": "On compounds of trivalent lanthanides with 4f in the core in our tests, it missed measured volumes by 1.5% and five formation enthalpies by 0.1 eV per atom on average. Its competing phases and elements may have used any of our builds. Put on one zero, their energies agreed within 0.13 meV per atom in nine of ten, but about one magnetic run in fifty ended in another state."}, "notes": ["A learned potential took the relaxation's first steps, and DFT finished it. No distortion of lower symmetry was looked for, except any that an order of spins or orbitals brings, so the crystal may be unstable against one.", "The hull is built from a list of measured and predicted phases of these elements, in the same method. Most of those were relaxed by a learned potential and then loosely by DFT, which in a few left the potential's cell as it was.", "A label such as B1 counts that element's sites, in the structure's order.", "Our list of phases has no other structure of this formula, so none was compared.", "Pr is calculated as trivalent, with its 4f electrons held in the core, so their moment and levels are left out. Its PAW file is pslibrary's, regenerated with an added f projector that was set by agreement with VASP.", "Holding 4f in the core leaves false steps in formation energy from one lanthanide to the next. In our tests against measurement, and relative to La₂O₃, the sesquioxides in plain r²SCAN are bound too weakly by 0.4 eV for each Pr, 0.25 for Nd and 0.1 for Sm, and too strongly by up to 0.1 for Tb to Er and 0.2 for Tm. Gd's and Lu's, with 4f in the valence, are 0.15 and 0.2 too weak on that scale. The steps are smaller in alloys. The energy above the hull mostly cancels these steps. A frozen 4f shell overstates the lanthanides' contraction. In our r²SCAN tests against measured cells, insulators' volumes were typically 2% too large with Pr or Nd and 1 to 2% too small with Dy to Tm, against 0.5% too large with Y, La or Lu. Pr's filled 4f level can really lie above the anions' bands, and narrow the gap greatly. Pr₂O₃'s measured optical gap is 3.9 eV (quoted by Boust et al., arXiv:2110.00400), while in our test HSE06 gave 5.3 with Pr's 4f shell frozen.", "The gap in r²SCAN is usually too narrow, unless a real 4f level lies inside it."], "structure": {"cell": {"a": 9.519, "c": 7.531}, "sites": [["Pr", "3a", 0, 0, 0], ["Ga", "9d", 0.5525, 0, 0], ["B", "3b", 0, 0, 0.5], ["B", "9e", 0.444, 0, 0.5], ["O", "9e", 0.5897, 0, 0.5], ["O", "9e", 0.8544, 0, 0.5], ["O", "18f", 0.0285, 0.2168, 0.1891]], "relaxed_in": "r²SCAN", "before_relaxation": {"source": "a calculated one from the Alexandria database", "space_group": "R32", "cell": {"a": 9.61, "c": 7.638}, "sites": [["Pr", "3a", 0, 0, 0], ["Ga", "9d", 0.5512, 0, 0], ["B", "3b", 0, 0, 0.5], ["B", "9e", 0.4451, 0, 0.5], ["O", "9e", 0.5905, 0, 0.5], ["O", "9e", 0.8549, 0, 0.5], ["O", "18f", 0.0269, 0.215, 0.1882]]}}, "values": {"formation_energy_eV_per_atom": -2.577, "energy_above_hull_meV_per_atom": 7, "band_gap_eV": 5.38, "gap_is_direct": false, "least_direct_gap_eV": 5.58, "density_g_per_cm3": 4.93, "volume_Å3_per_atom": 9.85, "magnetic_order_without_4f_moments": "none", "dimensions_of_bonding": 3, "is_polar": false, "nearest_neighbours_Å": {"B–O": 1.36, "Ga–O": 1.92, "Pr–O": 2.41}, "neighbours": {"Pr": "6 O at 2.41 Å [distorted PrO₆ trigonal prism; 6 more O at 3.14 Å]", "Ga": "6 O (2 at 1.92, 2 at 2.00 and 2 at 2.02 Å) [GaO₆ octahedron, angles 78 to 98°]", "B1 and B2": "3 O at 1.36 to 1.39 Å", "O1 and O2": "1 B at 1.39 Å and 2 Ga at 2.00 to 2.02 Å", "O3": "1 B at 1.36 Å, 1 Ga at 1.92 Å (B–O–Ga 135°) and 1 Pr at 2.41 Å"}, "shortest_distances_of_other_pairs_Å": {"Ga–Ga": 3.14, "Pr–Ga": 3.76}, "lowest_mixture_of_other_formulas": [{"formula": "Ga2O3", "space_group": "C2/m", "share_of_atoms": 0.375, "formation_energy_eV_per_atom": -2.087, "structure_is_from": "the Materials Project"}, {"formula": "PrB5O9", "space_group": "P2_1/c", "share_of_atoms": 0.375, "formation_energy_eV_per_atom": -2.836, "structure_is_by_analogy": true}, {"formula": "PrB3O6", "space_group": "C2/c", "share_of_atoms": 0.25, "formation_energy_eV_per_atom": -2.95, "structure_is_from": "the Materials Project"}], "energy_above_that_mixture_meV_per_atom": 7}, "notes_on_the_results": {"notes": ["Through its 6 O, Pr shares corners with 6 Ga and 6 B. Through its 6 O, Ga shares edges with 2 Ga, and corners with 2 Pr and 6 B. Through its 3 O, B1 shares corners with 6 Ga. Through its 3 O, B2 shares corners with 2 Pr and 4 Ga.", "The formation energy is relative to double hcp Pr, α-Ga, α-rhombohedral B and O₂ molecules.", "No moments survive from a start with parallel spins.", "The band gap is indirect, from the zone-boundary point k = (0, 1, 0.5) to Γ. The least direct gap lies at Γ. Here k is in the reciprocal axes of the conventional cell."]}, "run_times": {"relaxation_and_ground_state": ["The learned potential PET-OMat, first guess at the structure, which DFT may not use (20 atoms): 13 s on 4 vCPUs (AMD EPYC).", "Our DFT code, r²SCAN single point, 2 runs (20 atoms): 10 s (54 k-points, spin-polarised) and 11 s (6×6×6 k-mesh) on 4 vCPUs (AMD EPYC).", "Our DFT code, r²SCAN relaxation (20 atoms, 54 k-points, 6 steps): 11 s on 4 vCPUs (AMD EPYC).", "Our DFT code, r²SCAN single point with band energies (20 atoms, 54 k-points, bands at 62 k-points): 6 s on 16 vCPUs (AMD EPYC).", "Our DFT code, r²SCAN single point with band energies, 2 runs (20 atoms, 54 k-points): 6 s (bands at 6 k-points) and 8 s (bands at 18 k-points) on 4 vCPUs (AMD EPYC).", "Together these used 5.5 vCPU-minutes."]}}